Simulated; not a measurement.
{"material": "amorphous As₁₀Te₇₈Se₁₂", "family": "selector and phase-change alloys", "design": {"base": "Te", "second": "As", "second_percent": 10, "third": "Se", "third_percent": 12, "fourth": null, "fourth_percent": 0}, "nominal_atomic_percent": {"As": 10.0, "Se": 12.0, "Te": 78.0}, "method": "One cell of this glass. A learned potential (a NEP) made a melt of about 100 atoms at 1400 K. The DFT code then cooled it on r²SCAN+rVV10's own forces, from 1200 to 300 K at 14 K/ps under 0.3 GPa, at Γ, with large-core PAW datasets, a cutoff of 300 eV, a smearing of 0.15 eV, steps of 10 fs and a loose convergence of the electrons. It then relaxed the atoms and the volume at 0 K, with its usual datasets. One cell's values scatter about the glass's. The load was chosen to bring six trial glasses near their measured densities when a learned potential cooled them. So fast a quench leaves more disorder than a real glass has, and the composition may really crystallise or unmix. The DFT code calculated the cells in r²SCAN+rVV10 at Γ, without spin. A cell counts as relaxed if no force is over 0.15 eV/Å. A learned potential proposes how the ions follow a strain or a field, and directions in which it slides are pinned. That can leave one cell's modulus a fifth too high. The moduli are Voigt's averages, an upper bound. Neighbours are counted within 0.4 Å of the sum of their covalent radii but not across four-membered rings, and their means are over the atoms. The mean bond length averages each kind of bond's median. The formation energy is from the elements' crystals, in the same build and at the same cutoff but on their own k-meshes, with no correction. The electrons' responses are plain r²SCAN's. ε∞ and the Born charges are by perturbation theory, on a shifted 2×2×2 mesh. The spectrum is the DFT code's, of independent electrons on a 2×2×2 mesh, with the empty bands raised by HSE06's shift. Tauc's line is fitted where α is 100,000 to 400,000 per cm. The index is at 1550 nm, from that spectrum alone. The index leaves out the defects' absorption, below the Tauc gap or under 0.25 eV in r²SCAN. From that cut up to the foot of the range of Tauc's fit, or to 0.2 eV above the cut if that is higher, ε₂ is capped by a curve of Tauc's form, (1 − cut/E)², which is scaled to meet the spectrum there, so that ε₂ falls to zero with no step. That shape is a choice. The cut, and the share of ε₂ that the cap keeps, are the whole glass's. A nearly gapless cell's index can be a fifth from the others'. In plain r²SCAN this cell's gap is 0.39 eV at Γ, but 0.22 eV on the spectrum's mesh, so a gap at Γ overstates its band gap.", "check_against_measurements": "None of these values has been checked against measurements.", "atoms_in_the_cell": {"As": 10, "Se": 12, "Te": 78}, "density_g_per_cm3": 5.381, "youngs_modulus_gpa": null, "mean_coordination": 2.24, "mean_bond_length_angstrom": 2.72, "formation_energy_ev_per_atom": 0.101, "refractive_index": 4.152, "tauc_gap_ev": 0.858, "bulk_modulus_gpa": null, "shear_modulus_gpa": null, "hse06_gap_between_levels_at_gamma_ev": 0.56, "failures": ["It gave no response to a field. Its gap in r²SCAN is under 0.25 eV, at Γ or on a 2×2×2 mesh, which is too narrow for a response to a field."], "structure_relaxed_by_dft": {"cubic_cell_side_angstrom": 15.319, "positions_angstrom": {"As": [[8.192, 14.394, 15.198], [0.051, 5.814, 2.454], [12.651, 12.441, 10.501], [5.799, 13.546, 10.089], [9.767, 7.701, 0.03], [2.299, 5.783, 1.333], [2.319, 0.224, 12.147], [5.533, 12.529, 6.536], [7.358, 2.79, 0.719], [7.359, 3.86, 10.41]], "Se": [[7.534, 14.461, 11.467], [13.88, 2.862, 4.416], [5.457, 8.37, 5.562], [5.465, 11.287, 10.956], [7.721, 6.86, 14.141], [6.591, 14.68, 1.647], [14.278, 2.304, 7.696], [3.554, 6.83, 3.134], [11.078, 8.08, 8.496], [6.966, 12.657, 14.008], [11.188, 12.175, 8.597], [0.004, 15.29, 12.836]], "Te": [[2.116, 10.286, 6.798], [10.617, 12.877, 12.1], [3.784, 0.032, 4.139], [7.87, 1.255, 2.79], [15.085, 3.537, 15.034], [13.1, 14.415, 5.461], [0.263, 5.401, 8.996], [13.967, 5.703, 13.749], [5.839, 15.219, 6.017], [7.529, 5.404, 3.839], [3.106, 2.23, 13.702], [7.913, 9.584, 8.449], [2.024, 7.78, 14.962], [10.982, 4.369, 7.54], [12.334, 4.773, 3.641], [10.044, 10.061, 14.244], [7.165, 8.925, 12.73], [6.27, 11.0, 0.546], [7.826, 2.797, 12.758], [2.892, 2.804, 6.558], [9.38, 11.664, 5.468], [3.74, 11.967, 1.059], [13.107, 9.911, 11.126], [0.147, 12.828, 4.79], [15.257, 9.516, 8.247], [3.627, 0.84, 0.764], [0.907, 0.673, 1.524], [13.003, 8.065, 1.183], [10.408, 9.28, 11.588], [1.335, 11.261, 11.703], [0.951, 3.68, 3.784], [9.743, 12.885, 1.372], [5.792, 0.884, 12.491], [5.979, 5.985, 6.61], [14.043, 10.083, 14.948], [12.648, 3.76, 11.953], [0.756, 13.214, 9.79], [4.766, 5.362, 12.41], [1.686, 9.536, 2.71], [8.675, 6.91, 7.839], [13.058, 11.94, 6.804], [12.752, 0.632, 2.144], [0.586, 7.578, 4.358], [3.761, 12.036, 12.725], [5.143, 9.567, 7.74], [5.744, 7.384, 10.857], [9.078, 5.86, 10.854], [5.742, 6.617, 1.665], [12.398, 9.523, 3.511], [12.47, 2.89, 0.593], [10.659, 0.325, 6.79], [8.699, 8.96, 2.064], [4.05, 1.004, 8.419], [12.264, 13.671, 0.569], [6.833, 11.638, 4.431], [2.1, 5.975, 12.855], [10.315, 7.728, 4.024], [2.099, 2.173, 10.38], [2.782, 12.831, 8.011], [14.411, 1.477, 10.076], [9.322, 3.467, 5.163], [8.96, 4.698, 1.465], [9.903, 14.26, 4.527], [7.064, 3.038, 6.781], [1.045, 7.754, 10.144], [0.431, 13.957, 14.999], [7.529, 12.949, 8.184], [12.451, 6.241, 6.015], [11.555, 15.314, 12.972], [12.178, 6.046, 9.734], [14.977, 11.387, 2.077], [11.406, 1.32, 10.483], [4.974, 3.918, 1.134], [10.354, 4.85, 13.182], [2.955, 5.251, 7.759], [3.379, 12.622, 3.725], [0.127, 0.323, 6.425], [8.645, 2.088, 8.903]]}}, "notes_on_the_results": {"why_null": "Values of youngs_modulus_gpa, bulk_modulus_gpa and shear_modulus_gpa that aren't known to be sound are left out."}, "run_times": ["melt and quench on a learned NEP in LAMMPS, and an anneal on PET-MAD-S 1.6, of which only 4 hot melts are used here, 6 runs (100 atoms): 815 to 1,705 s each on 4 vCPUs (AMD EPYC, Intel Xeon).", "r²SCAN+rVV10 dynamics in the DFT code, for one of a quench's four stages, 16 runs (100 atoms): 169 to 260 s each on one H100.", "r²SCAN+rVV10 relaxation, 4 runs (100 atoms): 219 to 594 s each on 8 vCPUs (Intel Xeon).", "r²SCAN optical spectrum and HSE06 levels in the DFT code, 4 runs (100 atoms): 185 to 195 s each on 16 vCPUs (AMD EPYC, Intel Xeon).", "r²SCAN+rVV10 elastic constants in the DFT code, with the ions' moves proposed by the learned potential PET-MAD-S 1.6, 4 runs (100 atoms): 253 to 515 s each on 16 vCPUs (AMD EPYC, Intel Xeon).", "r²SCAN response to a field in the DFT code, 2 runs (100 atoms): 25 to 34 s each on one H100.", "r²SCAN+rVV10 force constants in the DFT code, along moves proposed by the learned potential PET-MAD-S 1.6, 2 runs (100 atoms): 380 to 382 s each on 16 vCPUs (Intel Xeon)."]}